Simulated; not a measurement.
{"formula": "GaNbO4", "space_group": "C2/m", "property": "surface energy and band edges", "of": {"face": "(1 0 0)", "termination": "O, with Nb at 1.88 Å beneath it as cut"}, "method": {"name": "r²SCAN on a slab, with HSE06 for the band edges that are marked so", "program": "dft", "known_error": "In our tests on ten faces, ionisation energies were on average 0.4 eV off in HSE06 and 0.8 in r²SCAN, and up to 1.1 and 1.7 too low (MgO), and seven faces' affinities 0.3 and 0.4 eV off on average, and up to 0.9 and 1.2; the surface energy is untested."}, "notes": ["The band edges are the crystal's own, and leave out the face's states in the gap.", "The cut isn't flat, but goes round some atoms.", "The cut breaks 8.0 Ga–O (1.91 Å) and 8.0 Nb–O (2.32 Å) bonds per nm², for the two new faces together.", "The slab is bare and stoichiometric. A learned potential (PET-OMat) chose its cut and starting positions, from which r²SCAN relaxed it, with its middle held. A reconstruction may have been missed.", "The remaining notes are on the crystal's structure and ground state.", "In a wide-gap oxide of Ti, V, Nb, Ta, Mo or W, the gap in r²SCAN is typically 0 to 15% below the measured edge of absorption, by our tests."], "caution": "Some of these results are doubtful; see the notes after them.", "structure": {"cell": {"a": 12.491, "b": 3.795, "c": 6.622, "beta": 107.9}, "sites": [["Ga", "4i", 0.1976, 0, 0.316], ["Nb", "4i", 0.1035, 0, 0.7323], ["O", "4i", 0.0543, 0, 0.3649], ["O", "4i", 0.1379, 0, 0.0162], ["O", "4i", 0.259, 0, 0.6454], ["O", "4i", 0.3621, 0, 0.2979]], "relaxed_in": "r²SCAN", "starting_structure": "a measured one from the Crystallography Open Database", "slab": {"atoms": 36, "thickness_A": 17.8, "surface_cell": {"a": 3.79, "b": 6.62, "gamma": 90.0}}}, "values": {"surface_energy_J_per_m2": 1.14, "ionisation_energy_eV": 10.14, "electron_affinity_eV": 6.09, "ionisation_energy_hse06_eV": 10.98, "electron_affinity_hse06_eV": 5.86, "gap_at_face_eV": 3.47, "filled_surface_states_above_valence_top_eV": 0.58, "tensile_surface_stress_averaged_over_directions_N_per_m": -0.5, "outer_atoms_move_out_from_slab_middle_A": {"O": -0.28}}, "ground_state": {"method": "r²SCAN", "program": "dft", "energy_above_hull_meV_per_atom": 0, "magnetic_order": "none"}, "notes_on_the_results": {"notes": ["The surface stress isn't converged with thickness: a thinner slab gives -0.2 N/m.", "The remaining notes are on the crystal's structure and ground state.", "The crystal's relaxation began in space group C2 with 12 atoms in the primitive cell, and ended within 0.03 Å of the higher symmetry of space group C2/m."]}, "run_times": {"this_property": ["The learned potential PET-OMat, screening and relaxations of candidate slabs, 3 runs (at most 128 atoms): from 54 s (1 face) to 4.8 min (14 faces) on 16 vCPUs, summing to 6.7 min.", "r²SCAN relaxation in a fixed cell, 6 runs (cell with vacuum): from 21 s (24 atoms, 15 k-points, 3 steps) to 5.1 min (108 atoms, 6 k-points, 8 steps) on 16 vCPUs, summing to 11 min.", "r²SCAN single point, 5 runs (cell with vacuum): from 9 s (36 atoms, 36 k-points) to 68 s (108 atoms, 8 k-points) on 16 vCPUs (AMD EPYC), summing to 2.3 min.", "r²SCAN single point, 7 runs: from 17 s (24 atoms, 8 k-points, cell with vacuum) to 59 s (24 atoms, 24 k-points, cell with vacuum) on 4 vCPUs, summing to 3.4 min.", "r²SCAN single point with band energies, 3 runs (cell with vacuum): from 21 s (36 atoms, 36 k-points, bands at 32 k-points) to 2.9 min (108 atoms, 8 k-points, bands at 17 k-points) on 16 vCPUs (AMD EPYC), summing to 3.8 min.", "r²SCAN single point with band energies, 2 runs (12 atoms, bands at 1 k-point): 4 s (36 k-points) and 7 s (72 k-points) on 4 vCPUs (Intel Xeon).", "HSE06 single point with band energies (12 atoms, 36 k-points, bands at 6 k-points): 72 s on 16 vCPUs (Intel Xeon).", "HSE06 single point, 3 runs (cell with vacuum): from 84 s (24 atoms, 8 k-points) to 21 min (72 atoms, 2 k-points) on 16 vCPUs, summing to 24 min.", "Together these used 13 vCPU-hours.", "These runs were for 3 cuts of its faces together."]}}